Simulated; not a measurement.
{"formula": "NH4BePO4", "space_group": "Pna2_1", "property": "surface energy and band edges", "of": {"face": "(1 1 0)", "termination": "half a plane of O, with 2 H at 0.21 Å beneath it as cut"}, "method": {"name": "r²SCAN on a slab, with HSE06 for the band edges that are marked so", "program": "dft", "known_error": "In our tests on ten faces, ionisation energies were on average 0.4 eV off in HSE06 and 0.8 in r²SCAN, and up to 1.1 and 1.7 too low (MgO), and seven faces' affinities 0.3 and 0.4 eV off on average, and up to 0.9 and 1.2; the surface energy is untested."}, "notes": ["The cut parts groups that share a corner in the crystal, and leaves the bridging O on only one of them. Such a face may bond again in a way that wasn't found, and lie much lower.", "The band edges are the crystal's own, and leave out the face's states in the gap.", "The cut leaves half of one plane on each side, and a face that ends in a whole plane can have very different values.", "The cut breaks 3.3 Be–O (1.61 Å) bonds per nm², besides 6.6 H···O (1.79 to 1.81 Å) hydrogen bonds, for the two new faces together.", "The slab is bare and stoichiometric. A learned potential (PET-OMat) chose its cut and starting positions, from which r²SCAN relaxed it, with its middle held. A reconstruction may have been missed.", "The remaining notes are on the crystal's structure and ground state.", "The gap in r²SCAN is typically 20 to 30% too narrow, by our tests."], "caution": "Some of these results are doubtful; see the notes after them.", "structure": {"cell": {"a": 8.721, "b": 8.588, "c": 4.936}, "sites": [["N", "4a", 0.0039, 0.1946, 0], ["H", "4a", 0.0068, 0.2938, 0.1146], ["H", "4a", 0.01, 0.2251, 0.8001], ["H", "4a", 0.0976, 0.8627, 0.5436], ["H", "4a", 0.0993, 0.1295, 0.0539], ["Be", "4a", 0.1748, 0.4072, 0.4858], ["P", "4a", 0.1841, 0.5855, 0.9862], ["O", "4a", 0.0104, 0.6076, 0.9929], ["O", "4a", 0.2328, 0.455, 0.1833], ["O", "4a", 0.2357, 0.5383, 0.6986], ["O", "4a", 0.2385, 0.2373, 0.5673]], "relaxed_in": "r²SCAN", "starting_structure": "a calculated one from the Materials Project", "slab": {"atoms": 132, "thickness_A": 18.4, "surface_cell": {"a": 4.94, "b": 12.24, "gamma": 90.0}}}, "values": {"surface_energy_J_per_m2": 0.52, "ionisation_energy_eV": 6.65, "electron_affinity_eV": 0.75, "ionisation_energy_hse06_eV": 7.5, "electron_affinity_hse06_eV": 0.37, "gap_at_face_eV": 4.99, "filled_surface_states_above_valence_top_eV": 0.64, "empty_surface_states_below_conduction_bottom_eV": 0.27, "tensile_surface_stress_averaged_over_directions_N_per_m": 0.1, "outer_atoms_move_out_from_slab_middle_A": {"O": -0.11}}, "ground_state": {"method": "r²SCAN", "program": "dft", "energy_above_hull_meV_per_atom": 0, "magnetic_order": "none"}, "notes_on_the_results": {"notes": ["Relaxing moves H atoms by up to 1.5 Å, so the values are of a face that has rearranged, and may no longer end as it was cut.", "The lowest of the face's empty states lies only 1.03 eV under the vacuum level, and so may reach well outside the face."]}, "run_times": {"this_property": ["The learned potential PET-OMat, first guess at the structure, which DFT may not use (44 atoms): 14 s on 4 vCPUs (AMD EPYC).", "The learned potential PET-OMat, screening and relaxations of candidate slabs, 4 runs: from 3.7 min (at most 128 atoms, 1 face) to 16 min (at most 200 atoms, 9 faces) on 16 vCPUs, summing to 33 min.", "r²SCAN relaxation in a fixed cell, 6 runs (8 k-points, cell with vacuum): from 25 s (88 atoms, 7 steps) to 58 s (132 atoms, 10 steps) on 16 vCPUs (AMD EPYC), summing to 4.0 min.", "r²SCAN single point, 9 runs (cell with vacuum): from 10 s (88 atoms, 3 k-points) to 42 s (132 atoms, 15 k-points) on 16 vCPUs (AMD EPYC), summing to 3.4 min.", "r²SCAN single point, 3 runs (44 atoms): from 18 s (45 k-points) to 21 s (40 k-points) on 4 vCPUs (AMD EPYC), summing to 59 s.", "r²SCAN single point with band energies, 3 runs (132 atoms, cell with vacuum): from 59 s (15 k-points, bands at 29 k-points) to 76 s (15 k-points, bands at 22 k-points) on 16 vCPUs (AMD EPYC), summing to 3.3 min.", "r²SCAN single point with band energies, 2 runs (44 atoms, bands at 1 k-point): 9 s (16 k-points) and 16 s (45 k-points) on 4 vCPUs (AMD EPYC).", "HSE06 single point (44 atoms, 16 k-points): 21 s on 16 vCPUs (AMD EPYC).", "HSE06 single point, 3 runs (88 atoms, cell with vacuum): from 48 s (3 k-points) to 75 s (6 k-points) on 16 vCPUs (AMD EPYC), summing to 3.3 min.", "Together these used 13 vCPU-hours.", "These runs were for 3 cuts of its faces together."]}}